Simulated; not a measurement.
{"formula": "Hf2ON2", "space_group": "P1", "property": "spin–orbit splittings at the band edges", "method": {"name": "r²SCAN with spin–orbit coupling", "program": "dft", "known_error": "In our tests on 11 semiconductors with no atom heavier than tellurium, r²SCAN's split-off energies were typically 5% under the measured ones (in Carrier and Wei, arXiv:cond-mat/0403409), while its gaps are usually too narrow, and its spin splittings have had only one test against measurement (Sakano et al., arXiv:1205.3005)."}, "notes": ["The bands, and so the gap, were made self-consistent with spin–orbit coupling, with no atom moved.", "Coordinates of k are in the reciprocal axes of the conventional cell.", "The remaining notes are on the crystal's structure and ground state.", "The gap in r²SCAN is typically 20 to 30% too narrow, by our tests."], "values": {"r²SCAN_gap_without_the_coupling_eV": 2.43, "r²SCAN_gap_with_the_coupling_eV": 2.41, "valence_top_at": "near k = (0.35, −0.35, 0.31)", "conduction_bottom_at": "Γ", "valence_spin_splitting_meV": 23, "conduction_spin_splitting_meV": 0, "conduction_spin_splitting_coefficient_α_eV_Å": 0.06}, "structure": {"cell": {"a": 8.687, "b": 8.694, "c": 8.712, "alpha": 109.42, "beta": 109.42, "gamma": 109.42}, "sites": [["Hf", "1a", 0, 0, 0], ["Hf", "1a", 0.004, 0.5007, 0.4923], ["Hf", "1a", 0.0421, 0.7842, 0.3203], ["Hf", "1a", 0.2206, 0.749, 0.043], ["Hf", "1a", 0.2471, 0.0381, 0.7791], ["Hf", "1a", 0.2557, 0.5307, 0.2738], ["Hf", "1a", 0.2832, 0.314, 0.5338], ["Hf", "1a", 0.4686, 0.2917, 0.249], ["Hf", "1a", 0.5013, 0.0687, 0.569], ["Hf", "1a", 0.509, 0.5634, 0.0704], ["Hf", "1a", 0.5479, 0.7825, 0.819], ["Hf", "1a", 0.7268, 0.2555, 0.0317], ["Hf", "1a", 0.7566, 0.5425, 0.7957], ["Hf", "1a", 0.7684, 0.0332, 0.2854], ["Hf", "1a", 0.7946, 0.8158, 0.5346], ["Hf", "1a", 0.9748, 0.2852, 0.7534], ["O", "1a", 0.2705, 0.9966, 0.0204], ["O", "1a", 0.2893, 0.5876, 0.5603], ["O", "1a", 0.4773, 0.9791, 0.7639], ["O", "1a", 0.483, 0.8156, 0.0492], ["O", "1a", 0.5353, 0.2933, 0.5094], ["O", "1a", 0.7085, 0.023, 0.507], ["O", "1a", 0.72, 0.2742, 0.3057], ["O", "1a", 0.9921, 0.5466, 0.7486], ["N", "1a", 0.0197, 0.7613, 0.5635], ["N", "1a", 0.0268, 0.2648, 0.5222], ["N", "1a", 0.0289, 0.0813, 0.7962], ["N", "1a", 0.2137, 0.2598, 0.254], ["N", "1a", 0.2224, 0.4932, 0.0099], ["N", "1a", 0.2514, 0.0724, 0.5505], ["N", "1a", 0.3091, 0.8095, 0.3202], ["N", "1a", 0.4968, 0.3026, 0.0136], ["N", "1a", 0.5139, 0.5239, 0.8157], ["N", "1a", 0.5292, 0.5662, 0.3316], ["N", "1a", 0.7394, 0.7586, 0.7362], ["N", "1a", 0.764, 0.3015, 0.8239], ["N", "1a", 0.7902, 0.7992, 0.2721], ["N", "1a", 0.7951, 0.0449, 0.0561], ["N", "1a", 0.9824, 0.4974, 0.2418], ["N", "1a", 0.9846, 0.771, 0.0541]], "relaxed_in": "r²SCAN", "starting_structure": "a calculated one from the Materials Project"}, "ground_state": {"method": "r²SCAN", "program": "dft", "energy_above_hull_meV_per_atom": 0, "magnetic_order": "none"}, "notes_on_the_results": {"notes": ["Without the coupling, neither edge is a threefold level that lies clear of the other bands, so no split-off energy is given.", "Spins at the valence edge: the band's two branches lie 23 meV apart, with their spins roughly along [3 −1 1]. The edge is a valley away from the k-points at which time reversal makes them meet, so it has no linear coefficient. Of such points the band comes nearest to the edge at the zone-boundary point k = (−0.5, 0.5, 0.5), 32 meV lower, near which its branches part by 2αk, with α of 0.10 eV Å roughly along [2 1 3], under 0.05 roughly along [2 −2 −1], and next to nothing at right angles to both.", "Spins at the conduction edge: the band's two branches lie within 1 meV of each other. Near Γ they part by 2αk, with a linear coefficient α of 0.06 eV Å roughly along [2 3 0] and under 0.05 across it. The spins mix Rashba's pattern with a radial one. Their component along any one axis makes up at most 61% of their squared length, with each direction of k weighted by its splitting squared. Rashba's pattern makes up 21% of the spins' squared length, with the same weights."]}, "run_times": {"this_property": ["r²SCAN+SOC single point with band energies (40 atoms, 3×3×3 k-mesh, with a search for the band edges over many further k-points): 7.5 min on 16 vCPUs (AMD EPYC)."]}}